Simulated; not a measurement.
{"formula": "LiAg2AsS4", "space_group": "I-42m", "property": "Bader charges", "method": {"name": "r²SCAN, with Bader's analysis of the density", "program": "our DFT code", "known_error": "In our tests on over 100 crystals, our DFT code's and VASP's mean charges of an element differed by 0.01 e in the median, and by about 0.3 e at most, in perchlorates, where our DFT code's match a calculation with all the electrons."}, "notes": ["A Bader charge is not an oxidation state: in a salt it's usually smaller, and in an alloy it also counts how the atoms share the space.", "Our own script averages the atoms' charges, and gives any maximum of the density on a bond between two like atoms of a non-metal or metalloid to those atoms.", "The remaining notes are on the crystal's structure and ground state.", "r²SCAN puts Cu's and Ag's filled d levels too high, so such a compound's gap is typically 0.6 to 1.1 eV too narrow, and can close."], "values": {"mean_charges_e": {"Li": 0.9, "Ag": 0.44, "As": 1.19, "S": -0.74}, "mean_basin_volumes_Å3": {"Li": 4.1, "Ag": 22.4, "As": 14.8, "S": 28.6}}, "structure": {"cell": {"a": 5.664, "c": 11.103}, "sites": [["Li", "2a", 0, 0, 0], ["Ag", "4d", 0, 0.5, 0.25], ["As", "2b", 0, 0, 0.5], ["S", "8i", 0.2255, 0.2255, 0.3879]], "relaxed_in": "r²SCAN", "starting_structure": "a calculated one from the Alexandria database"}, "ground_state": {"method": "r²SCAN", "program": "our DFT code", "energy_above_hull_meV_per_atom": 16, "magnetic_order": "none"}, "run_times": {"this_property": ["Our DFT code, r²SCAN single point with Bader charges (8 atoms, 245 k-points): 20 s on 4 vCPUs (Intel Xeon)."]}}